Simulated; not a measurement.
{"formula": "WB", "space_group": "I4_1/amd", "property": "lattice thermal conductivity", "of": {"temperature_K": 300}, "method": {"name": "the phonons' Boltzmann equation with three-phonon, four-phonon and isotope scattering but none by electrons, and wave-like tunnelling between branches, on forces from r²SCAN", "program": "The DFT code, phono3py 4.13 and FourPhonon 1.3, with our own scripts for the force constants", "known_error": "In our test on six metals, against the lattice's part in published calculations that have the electrons' scattering, three came within 15% and three were about 2 to 4 times too high, and four carbides and nitrides that we checked for their high values were 4 to 9 times too high."}, "notes": ["The conductivity is a mean over directions, for the perfect lattice as it is at 0 K, whether or not that survives to this temperature.", "The force constants were fitted to the forces in 90 randomly displaced supercells, without the long-range forces of Born charges, which need a gap.", "In r²SCAN the crystal has no gap, or one of under 0.1 eV. Heat that electrons carry, which is most of a good metal's, is left out, and so is their scattering of phonons. In our test, InAs, InSb and black phosphorus, whose calculated gaps are under 0.1 eV, came within 13% of their measured conductivities. Cu, TiC and θ-TaN came within 15% of the lattice's part in published calculations that have that scattering, but W was 4 times as high. Al was about 2 to 3.5 times as high as published even without it.", "The strongest bonds set the cubic forces' share, which says little of a loosely held atom.", "The carriers' medians are weighted by the heat that each mode carries, and that of the free path needn't be the product of the other two. These medians follow whichever modes still carry the heat, so more scattering can raise them.", "Branches are counted from the lowest at each wavevector.", "The phonons' mesh has 1,350 wavevectors, and a listed mode's share of the heat is that of all its equivalent wavevectors together. The modes nearest Γ also stand for the longer waves that the mesh misses, so their shares, and those of the lowest frequencies, depend on the mesh.", "Tunnelling between branches is in the conductivity, and is left out of the shares of the heat and of the medians. Tunnelling isn't calculated again for any figure in grains, with one isotope or without four-phonon scattering.", "The grains' walls are taken to scatter every phonon.", "The heat capacity and the diffusivity too are the vibrations' alone.", "The supercells' electrons are smeared by 0.2 eV, which weakens any anomaly that comes from the Fermi surface.", "Wavevectors q are in the reciprocal axes of the conventional cell.", "The values leave out spin–orbit coupling."], "caution": "Some of these results are doubtful; see the notes after them.", "values": {"conductivity_W_per_m_K": 30, "conductivity_by_axis_W_per_m_K": {"a": 33, "b": 33, "c": 24}, "isotopically_pure_conductivity_W_per_m_K": 33, "conductivity_in_100_nm_grains_W_per_m_K": 15, "lattice_thermal_diffusivity_mm2_per_s": 10, "isochoric_heat_capacity_MJ_per_m3_K": 3.0, "heat_carriers": {"median_free_path_nm": 99, "median_speed_km_per_s": 3.1, "median_lifetime_ps": 30, "percent_of_heat_capacity_that_carries_half_the_heat": 2.0}, "frequency_below_which_heat_is_carried_cm-1": {"50%": 103, "90%": 159}, "percent_of_heat_by_frequency_cm-1": {"0 to 60": 13, "60 to 80": 13, "80 to 100": 19, "100 to 120": 19, "120 to 140": 14, "140 to 160": 12, "160 to 180": 5, "over 180": 5}, "percent_of_heat_by_branch": {"1": 20, "2": 17, "3": 30, "4": 7, "5": 10, "6": 4, "7 to 24": 12}, "modes_that_carry_the_most_heat": [{"branch": 3, "at": "q = (1/15, 0, 1/3)", "equivalent_wavevectors": 8, "frequency_cm-1": 63, "speed_km_per_s": 6.2, "lifetime_ps": 47, "percent_of_heat": 2.9}, {"branch": 3, "at": "q = (1/15, 1/15, 1/3)", "equivalent_wavevectors": 8, "frequency_cm-1": 78, "speed_km_per_s": 5.9, "lifetime_ps": 54, "percent_of_heat": 2.7}, {"branch": 3, "at": "q = (2/15, 1/15, 1/3)", "equivalent_wavevectors": 16, "frequency_cm-1": 105, "speed_km_per_s": 4.9, "lifetime_ps": 45, "percent_of_heat": 2.7}, {"branch": 3, "at": "q = (2/15, 1/15, 0)", "equivalent_wavevectors": 8, "frequency_cm-1": 97, "speed_km_per_s": 5.2, "lifetime_ps": 80, "percent_of_heat": 2.7}, {"branch": 3, "at": "q = (2/15, 0, 1/3)", "equivalent_wavevectors": 8, "frequency_cm-1": 95, "speed_km_per_s": 5.3, "lifetime_ps": 69, "percent_of_heat": 2.5}, {"branch": 3, "at": "q = (1/15, 0, 0)", "equivalent_wavevectors": 4, "frequency_cm-1": 43, "speed_km_per_s": 5.9, "lifetime_ps": 70, "percent_of_heat": 2.3}, {"branch": 3, "at": "q = (2/15, 0, 0)", "equivalent_wavevectors": 4, "frequency_cm-1": 83, "speed_km_per_s": 5.2, "lifetime_ps": 76, "percent_of_heat": 1.4}, {"branch": 3, "at": "q = (0, 0, 1/3)", "equivalent_wavevectors": 2, "frequency_cm-1": 42, "speed_km_per_s": 6.2, "lifetime_ps": 82, "percent_of_heat": 1.4}], "heat_capacity_weighted_anharmonic_linewidth_percent_of_frequency": 0.83, "cubic_forces_at_classical_thermal_displacements_percent_of_harmonic": 11, "four_phonon_percent_of_heat_carrying_phonons_scattering": 3, "tunnelling_percent_of_conductivity": 1}, "measured": ["Measured: thermal conductivity 46.89 W/(m K)."], "structure": {"origin_choice": 2, "cell": {"a": 3.129, "c": 16.891}, "sites": [["W", "8e", 0, 0.25, 0.0719], ["B", "8e", 0, 0.25, 0.2188]], "relaxed_in": "r²SCAN", "starting_structure": "a measured one from the Crystallography Open Database"}, "ground_state": {"method": "r²SCAN", "program": "dft", "energy_above_hull_meV_per_atom": 0, "magnetic_order": "none"}, "notes_on_the_results": {"notes": ["Its phonons live so long that scattering by electrons, which is left out, may well dominate. So the conductivity may be several times too high, and fall too fast with temperature.", "The conductivity would be 3% higher without four-phonon scattering, and 4% lower in the relaxation-time approximation.", "Our own correction for the longest sound waves, which phono3py's mesh samples poorly, gives 7% of the conductivity.", "A separate calculation of its harmonic spectrum, by frozen waves, found no imaginary mode at its own wavevectors."]}, "run_times": {"this_property": ["Drawing of randomly displaced supercells: 1 s on 4 vCPUs (AMD EPYC).", "r²SCAN single point, 94 runs: from 6 s (24 atoms, 72 k-points) to 43 s (40 atoms, 48 k-points) on 16 vCPUs, summing to 26 min.", "phono3py and FourPhonon, phonon Boltzmann transport with three-phonon scattering and randomly sampled four-phonon processes, after a fit of force constants to given forces (8 atoms, 1,350 three-phonon q-points): 3.9 min on 16 vCPUs (Intel Xeon).", "Together these used 8.0 vCPU-hours."]}}